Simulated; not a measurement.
{"formula": "RaSr2Sb2", "space_group": "P-3m1", "property": "spin–orbit splittings at the band edges", "method": {"name": "r²SCAN with spin–orbit coupling", "program": "dft", "known_error": "In our tests on 11 semiconductors with no atom heavier than tellurium, r²SCAN's split-off energies were typically 5% under the measured ones (in Carrier and Wei, arXiv:cond-mat/0403409), while its gaps are usually too narrow, and its spin splittings have had only one test against measurement (Sakano et al., arXiv:1205.3005)."}, "notes": ["The bands, and so the gap, were made self-consistent with spin–orbit coupling, with no atom moved.", "The crystal has an inversion, which with time reversal keeps every level twofold, so no band's spins are split.", "The remaining notes are on the crystal's structure and ground state.", "Nearly all the compounds of Ra from which the hull is built are copies of like elements' compounds, so a missing competing phase is likelier than usual.", "The gap in r²SCAN+rVV10 is typically 20 to 30% too narrow, by our tests."], "caution": "Some of these results are doubtful; see the notes after them.", "values": {"r²SCAN_gap_without_the_coupling_eV": 1.63, "r²SCAN_gap_with_the_coupling_eV": 1.55, "valence_top_at": "Γ", "conduction_bottom_at": "M", "valence_spin_splitting_meV": 0, "valence_spin_splitting_coefficient_α_eV_Å": 0, "conduction_spin_splitting_meV": 0, "conduction_spin_splitting_coefficient_α_eV_Å": 0}, "structure": {"cell": {"a": 5.447, "c": 8.529}, "sites": [["Ra", "1a", 0, 0, 0], ["Sr", "2d", "1/3", "2/3", 0.3556], ["Sb", "2d", "1/3", "2/3", 0.7557]], "relaxed_in": "r²SCAN+rVV10", "starting_structure": "a guess, made by putting other elements into another crystal's structure, with its cell estimated from like compounds, by learned potentials and a fit to DFT's volumes"}, "ground_state": {"method": "r²SCAN+rVV10", "program": "dft", "energy_above_hull_meV_per_atom": 0, "magnetic_order": "none"}, "notes_on_the_results": {"notes": ["Without the coupling, the valence edge at Γ has three levels within 349 meV. With it, the second pair of levels there lies 278 meV lower than the first, and the third 589 meV lower. The closest fit to one threefold level has a split-off energy of 375 meV. That doesn't count as a value, since levels so far apart may be unrelated, and fit by chance.", "Without the coupling, the conduction edge isn't a threefold level that lies clear of the other bands, so it gets no split-off energy."]}, "run_times": {"this_property": ["r²SCAN single point, 2 runs (5 atoms): 7 s (75 k-points) and 13 s (240 k-points) on 4 vCPUs (Intel Xeon).", "r²SCAN single point with band energies, 2 runs (5 atoms, 75 k-points): 10 s (bands at 10 k-points) and 16 s (bands at 38 k-points) on 4 vCPUs (Intel Xeon).", "r²SCAN+SOC single point with band energies (5 atoms, 75 k-points, with a search for the band edges over many further k-points): 93 s on 16 vCPUs (Intel Xeon).", "Together these used 28 vCPU-minutes."]}}